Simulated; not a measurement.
{"formula": "SrSe", "space_group": "Fm-3m", "property": "surface energy and band edges", "of": {"face": "(2 1 0)", "termination": "half a plane of SrSe, with SrSe at 1.40 Å beneath it as cut"}, "method": {"name": "r²SCAN+rVV10 on a slab, with HSE06 for the band edges that are marked so", "program": "dft", "known_error": "In our tests on ten faces, ionisation energies were on average 0.4 eV off in HSE06 and 0.8 in r²SCAN, and up to 1.1 and 1.7 too low (MgO), and seven faces' affinities 0.3 and 0.4 eV off on average, and up to 0.9 and 1.2; the surface energy is untested."}, "notes": ["The band edges are the crystal's own, and leave out the face's states in the gap.", "The cut leaves half of one plane on each side, and a face that ends in a whole plane can have very different values.", "The cut breaks 13.8 Sr–Se (3.12 Å) bonds per nm², for the two new faces together.", "The slab is bare and stoichiometric. A learned potential (PET-OMat) chose its cut and starting positions, from which r²SCAN+rVV10 relaxed it, with its middle held. A reconstruction may have been missed.", "The remaining notes are on the crystal's structure and ground state.", "The gap in r²SCAN+rVV10 is typically 20 to 30% too narrow, by our tests."], "structure": {"cell": {"a": 6.243}, "sites": [["Sr", "4a", 0, 0, 0], ["Se", "4b", 0.5, 0.5, 0.5]], "relaxed_in": "r²SCAN+rVV10", "starting_structure": "a measured one from the Crystallography Open Database", "slab": {"atoms": 60, "thickness_A": 20.9, "surface_cell": {"a": 6.24, "b": 13.96, "gamma": 90.0}}}, "values": {"surface_energy_J_per_m2": 0.79, "ionisation_energy_eV": 4.84, "electron_affinity_eV": 2.25, "ionisation_energy_hse06_eV": 5.11, "electron_affinity_hse06_eV": 2.05, "gap_at_face_eV": 2.34, "filled_surface_states_above_valence_top_eV": 0.25, "tensile_surface_stress_averaged_over_directions_N_per_m": 0.5, "outer_atoms_move_out_from_slab_middle_A": {"Sr": -0.11, "Se": 0.03}}, "measured": ["Measured on SrSe (Fm-3m): electron affinity 1.77 eV (temperature dependence of conductivity and thermionic emission)."], "ground_state": {"method": "r²SCAN+rVV10", "program": "dft", "energy_above_hull_meV_per_atom": 0, "magnetic_order": "none"}, "notes_on_the_results": {"notes": ["Another cut of this face gives 0.77 J/m²."]}, "run_times": {"this_property": ["The learned potential PET-OMat, first guess at the structure, which DFT may not use (2 atoms): 8 s on 4 vCPUs (AMD EPYC).", "The learned potential PET-OMat, screening and relaxations of candidate slabs, 3 runs (at most 128 atoms): from 22 s (1 face) to 37 s (8 faces) on 16 vCPUs, summing to 91 s.", "r²SCAN+rVV10 relaxation in a fixed cell, 2 runs (16 k-points, cell with vacuum): 12 s (10 atoms, 4 steps) and 19 s (14 atoms, 3 steps) on 4 vCPUs (AMD EPYC).", "r²SCAN+rVV10 relaxation in a fixed cell, 8 runs (cell with vacuum, 4 steps): from 10 s (14 atoms, 12 k-points) to 54 s (60 atoms, 6 k-points) on 16 vCPUs (AMD EPYC), summing to 3.3 min.", "r²SCAN+rVV10 single point, 14 runs: from 4 s (2 atoms, 200 k-points) to 42 s (44 atoms, 2 k-points, cell with vacuum) on 4 vCPUs (AMD EPYC), summing to 3.6 min.", "r²SCAN+rVV10 single point, 6 runs (cell with vacuum): from 12 s (22 atoms, 16 k-points) to 51 s (60 atoms, 8 k-points) on 16 vCPUs (AMD EPYC), summing to 2.6 min.", "r²SCAN+rVV10 single point with band energies, 5 runs (cell with vacuum): from 12 s (14 atoms, 25 k-points, bands at 23 k-points) to 92 s (60 atoms, 8 k-points, bands at 14 k-points) on 16 vCPUs (AMD EPYC), summing to 3.7 min.", "r²SCAN+rVV10 single point with band energies (2 atoms, 5×5×5 k-mesh, bands at 1 k-point): 4 s on 4 vCPUs (AMD EPYC).", "HSE06 single point with band energies (2 atoms, 5×5×5 k-mesh, bands at 1 k-point): 5 s on 16 vCPUs (AMD EPYC).", "HSE06 single point, 5 runs (cell with vacuum): from 30 s (10 atoms, 9 k-points) to 50 min (44 atoms, 2 k-points) on 16 vCPUs (AMD EPYC), summing to 63 min.", "Together these used 20 vCPU-hours.", "These runs were for 5 cuts of its faces together."]}}